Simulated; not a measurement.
{"formula": "SrEu(OH)2I2", "space_group": "Cm", "property": "effective masses", "method": {"name": "r²SCAN without spin–orbit coupling or phonons, as the bare bands' conductivity masses, averaged over each edge's carriers at 300 K", "program": "The DFT code and BoltzTraP2 26.3.1", "known_error": "We have no test on magnets or on bands as narrow as its holes', whose masses depend strongly on the functional, and whose real carriers often hop as small polarons."}, "notes": ["A carrier's mass is the harmonic mean over directions.", "The distance to the next band is the least at one k-point, among the states within 0.1 eV of the edge.", "A density-of-states mass is that of one band with both spins which would hold as many carriers.", "Spin–orbit coupling on its heavy atoms can change the masses markedly.", "The moments are held in their order, which a real crystal may have lost at 300 K. Another order, even of nearly the same energy, can halve or double a heavy mass.", "Values are capped at 50 mₑ. A heavier mass is only rough, and the interpolation's noise can make it far too light.", "r²SCAN puts europium's filled 4f states too high, so the holes here may be theirs where a real crystal's aren't.", "Coordinates of k are in the reciprocal axes of the conventional cell.", "The remaining notes are on the crystal's structure and ground state.", "r²SCAN can make the volume of a compound of divalent Eu 5% too small.", "r²SCAN puts europium's filled 4f states too high, so the real gap may be much wider than r²SCAN's.", "With spin–orbit coupling a gap in r²SCAN is usually too narrow, so it needn't be nearer the real one than the gap without.", "r²SCAN can choose the wrong magnetic order, or give one to a crystal that really has none."], "caution": "Some of these results are doubtful; see the notes after them.", "values": {"electron_mass_mₑ": 0.33, "electron_masses_by_direction_mₑ": {"at 15° from [10−1]": 0.35, "across that direction": 0.32}, "electron_density_of_states_mass_mₑ": 0.21, "effective_density_of_conduction_states_at_300_K_per_cm3": 2.3e+18, "conduction_bottom_at": "Γ", "distance_to_the_next_conduction_band_of_its_spin_eV": 1.16, "distance_to_the_conduction_bottom_of_the_other_spin_eV": 0.15, "hole_mass_mₑ": "over 50", "hole_masses_by_direction_mₑ": {"along b": 35, "at 19° from a": "over 50", "at 19° from the normal to the ab plane": "over 50"}, "hole_density_of_states_mass_mₑ": 20, "effective_density_of_valence_states_at_300_K_per_cm3": 2.2e+21, "valence_top_at": "near k = (0.98, 0.42, −0.01)", "distance_to_the_next_valence_band_of_its_spin_eV": 0.0, "distance_to_the_valence_top_of_the_other_spin_eV": "over 3"}, "structure": {"cell": {"a": 12.074, "b": 4.373, "c": 7.518, "beta": 108.3}, "sites": [["Sr", "2a", 0, 0, 0], ["Eu", "2a", 0.4024, 0, 0.5607], ["O", "2a", 0.541, 0, 0.8794], ["O", "2a", 0.8607, 0, 0.6776], ["H", "2a", 0.6226, 0, 0.8893], ["H", "2a", 0.7786, 0, 0.6648], ["I", "2a", 0.1014, 0, 0.4781], ["I", "2a", 0.3025, 0, 0.0885]], "relaxed_in": "r²SCAN", "starting_structure": "a calculated one from the Open Quantum Materials Database"}, "ground_state": {"method": "r²SCAN", "program": "dft", "energy_above_hull_meV_per_atom": 1, "magnetic_order": "ferromagnetic", "kind_of_order_is_decided_in_this_method": false}, "notes_on_the_results": {"notes": ["Holes, whose edge lies at a point near k = (0.98, 0.42, −0.01): 35.4 mₑ along b, 130 at 19° from a and 300 at 19° from the normal to the ab plane, with a harmonic mean of 76. Their density-of-states mass, that of one band with both spins which would hold as many carriers as all their valleys do, is 19.8 mₑ. At the edge's own wavevector, the next band of its spin lies 0.07 eV lower. Among the states within 0.1 eV of the edge, that vertical distance falls to zero. The other spin's edge lies about 3.57 eV lower.", "The gap of these bands, 0.88 eV, is well under HSE06's, 2.68, so their edges may be other states than the real ones, or have other shapes.", "The remaining notes are on the crystal's structure and ground state.", "The magnetic order is undecided, since the lowest states are too close to rank with confidence.", "The gap depends on the order: in r²SCAN and on the same k-points, another state, with opposed spins and no net moment, has a gap that is 0.08 eV wider."]}, "run_times": {"this_property": ["r²SCAN single point with band energies, 7 runs (8 atoms, 240 k-points, spin-polarised): from 26 s (bands at 86 k-points) to 55 s (bands at 320 k-points) on 16 vCPUs (Intel Xeon), summing to 4.5 min.", "BoltzTraP2, band interpolation and Boltzmann transport (8 atoms, 9 bands, 360 irreducible k-points): 26 s on 4 vCPUs (AMD EPYC).", "Together these used 73 vCPU-minutes."]}}